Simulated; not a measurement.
{"formula": "BaGa2O4", "space_group": "Ama2", "property": "elastic stiffness", "method": {"name": "r²SCAN, from the stresses under strains of about 1% with the atoms relaxed, at 0 K", "program": "dft", "known_error": "In our tests of r²SCAN on semiconductors and insulators without moments, the bulk modulus was typically 6% from the measured one (167 crystals), and the shear modulus 4%, mostly too high (57)."}, "notes": ["The constants are the independent ones, in Voigt's notation, with x along a and y in the plane of a and b.", "The first three moduli are a polycrystal's, as Hill's means of Reuss's and Voigt's bounds, and they give the sound speeds and the Debye temperature. The hydrostatic bulk modulus is a single crystal's, in the limit of zero pressure. The minimum conductivity is Cahill's estimate of what vibrations alone would carry in the same solid fully disordered, at high temperature, and isn't the crystal's.", "An elastically stable crystal can still have unstable vibrations.", "The remaining notes are on the crystal's structure and ground state.", "The gap in r²SCAN is typically 20 to 30% too narrow, by our tests."], "structure": {"cell": {"a": 8.887, "b": 9.323, "c": 5.334}, "sites": [["Ba", "4b", 0.25, 0.0035, 0], ["Ga", "8c", 0.053, 0.3276, 0.0229], ["O", "4a", 0, 0, 0.6642], ["O", "4b", 0.25, 0.3007, 0.1188], ["O", "8c", 0.0398, 0.3248, 0.6795]], "relaxed_in": "r²SCAN", "starting_structure": "a calculated one from the Open Quantum Materials Database"}, "values": {"bulk_modulus_GPa": 82.7, "shear_modulus_GPa": 35.7, "young_modulus_GPa": 93.6, "poisson_ratio": 0.31, "elastically_stable": true, "elastic_constants_GPa": {"C11": 129, "C12": 64.9, "C13": 41.9, "C22": 163, "C23": 66.4, "C33": 122, "C44": 28.5, "C55": 30.4, "C66": 42.4}, "density_g_per_cm3": 5.12, "hydrostatic_bulk_modulus_GPa": 80.9, "bulk_modulus_bounds_GPa": [80.9, 84.5], "shear_modulus_bounds_GPa": [35.1, 36.3], "universal_anisotropy_index": 0.23, "bulk_over_shear_modulus": 2.32, "young_moduli_along_x_y_z_GPa": [101, 112, 92.9], "linear_compressibilities_along_x_y_z_per_TPa": [5.03, 1.92, 5.41], "longitudinal_sound_speed_km_per_s": 5.04, "transverse_sound_speed_km_per_s": 2.64, "mean_sound_speed_km_per_s": 2.95, "debye_temperature_K": 351, "minimum_lattice_thermal_conductivity_W_per_m_K": 0.91}, "ground_state": {"method": "r²SCAN", "program": "dft", "energy_above_hull_meV_per_atom": 11, "magnetic_order": "none"}, "notes_on_the_results": {"notes": ["The remaining notes are on the crystal's structure and ground state.", "The crystal lies 11 meV per atom above another structure of this formula, one built by analogy with a form of BaFe₂O₄, in space group Cmc2_1."]}, "run_times": {"this_property": ["r²SCAN relaxation in a fixed cell for the elastic constants, 7 runs (14 atoms, 108 k-points): from 12 s (2 steps) to 25 s (6 steps) on 16 vCPUs (AMD EPYC), summing to 2.5 min."]}}